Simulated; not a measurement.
{"formula": "LaPtZnGe2", "space_group": "I-4m2", "property": "relaxed structure and formation energy", "method": {"name": "r²SCAN", "program": "our DFT code", "known_error": "On alloys and other crystals with few anions or none in our tests, it missed measured formation enthalpies by 0.05 eV per atom and volumes by 1.5% on average. Its competing phases and elements may have used any of our builds. Put on one zero, their energies agreed within 0.13 meV per atom in nine of ten, but about one magnetic run in fifty ended in another state."}, "notes": ["A learned potential took the relaxation's first steps, and DFT finished it. No distortion of lower symmetry was looked for, except any that an order of spins or orbitals brings, so the crystal may be unstable against one.", "The values with spin–orbit coupling rest on a further run, with no atom moved. All the others leave it out. In our tests on six compounds, our DFT code and VASP differed by 0.01 eV per atom on average in the coupling's effect on the formation energy.", "The hull is built from a list of measured and predicted phases of these elements, in the same method. Most of those were relaxed by a learned potential and then loosely by DFT, which in a few left the potential's cell as it was.", "In our tests the cohesive energies of 22 transition metals missed by 0.4 eV per atom on average, and a compound carries its elements' errors in proportion.", "The states at the Fermi level are averaged over about 0.1 eV.", "The formation energy is relative to double hcp La, fcc Pt, hcp Zn and diamond Ge."], "values": {"formation_energy_eV_per_atom": -0.808, "energy_above_hull_meV_per_atom": 38, "cohesive_energy_eV_per_atom": 4.58, "band_gap_eV": 0.0, "states_at_fermi_level_per_eV_per_atom": 0.24, "unenhanced_sommerfeld_coefficient_mJ_per_K2_per_mol_of_atoms": 0.56, "density_g_per_cm3": 9.37, "volume_Å3_per_atom": 19.3, "magnetic_order": "none", "formation_energy_with_spin_orbit_eV_per_atom": -0.798, "band_gap_with_spin_orbit_eV": 0.0, "states_at_fermi_level_with_spin_orbit_per_eV_per_atom": 0.24, "dimensions_of_bonding": 3, "is_polar": false, "nearest_neighbours_Å": {"Ge–Ge": 2.53, "Pt–Ge": 2.54, "Zn–Ge": 2.54, "La–Ge": 3.27}, "neighbours": {"La": "8 Ge at 3.27 Å, 4 Pt at 3.40 Å and 4 Zn at 3.40 Å", "Pt": "4 Ge at 2.54 Å, 4 Zn at 3.02 Å and 4 La at 3.40 Å", "Zn": "4 Ge at 2.54 Å, 4 Pt at 3.02 Å and 4 La at 3.40 Å", "Ge": "1 Ge at 2.53 Å, 2 Pt at 2.54 Å, 2 Zn at 2.54 Å and 4 La at 3.27 Å"}, "lowest_mixture_of_other_formulas": [{"formula": "LaPtGe2", "space_group": "Cmcm", "share_of_atoms": 0.706, "formation_energy_eV_per_atom": -1.011, "structure_is_by_analogy": true}, {"formula": "Pt2Zn11", "space_group": "I-43m", "share_of_atoms": 0.153, "formation_energy_eV_per_atom": -0.306, "structure_is_by_analogy": true}, {"formula": "La2Zn6Ge3", "space_group": "P-62m", "share_of_atoms": 0.129, "formation_energy_eV_per_atom": -0.513, "structure_is_from": "the Materials Project"}, {"formula": "Ge", "share_of_atoms": 0.012}], "energy_above_that_mixture_meV_per_atom": 18}, "structure": {"cell": {"a": 4.264, "c": 10.614}, "sites": [["La", "2a", 0, 0, 0], ["Pt", "2c", 0, 0.5, 0.25], ["Zn", "2d", 0, 0.5, 0.75], ["Ge", "4e", 0, 0, 0.3806]], "relaxed_in": "r²SCAN", "before_relaxation": {"source": "a guess, made by putting other elements into a known structure and scaling its cell", "space_group": "I-4m2", "cell": {"a": 4.278, "c": 10.704}, "sites": [["La", "2a", 0, 0, 0], ["Pt", "2c", 0, 0.5, 0.25], ["Zn", "2d", 0, 0.5, 0.75], ["Ge", "4e", 0, 0, 0.3816]]}}, "notes_on_the_results": {"notes": ["The crystal lies 38 meV per atom above another structure of this formula, one built by analogy with a form of LaPtAuGe₂, in space group P4/nmm. That structure has a formation energy of −0.846 eV per atom and 19.8 Å³ per atom, and is listed with 10 atoms in its primitive cell. On its own mesh of k-points, that structure's gap is zero in r²SCAN.", "No lower state came from starting with parallel spins."]}, "run_times": {"relaxation_and_ground_state": ["The learned potential PET-MAD, first guess at the structure, which DFT may not use (5 atoms): 17 s on 4 vCPUs (AMD EPYC).", "Our DFT code, r²SCAN single point, 5 runs (5 atoms): from 10 s (400 k-points, spin-polarised, light settings) to 17 s (128 k-points, spin-polarised) on 4 vCPUs (Intel Xeon), summing to 68 s.", "Our DFT code, r²SCAN relaxation (5 atoms, 400 k-points, 6 steps): 19 s on 4 vCPUs (Intel Xeon).", "Our DFT code, r²SCAN single point with band energies (5 atoms, 512 k-points, bands at 187 k-points): 27 s on 4 vCPUs (Intel Xeon).", "Our DFT code, r²SCAN single point with density of states (5 atoms, 243 k-points, 1,944-point k-mesh for the density of states): 22 s on 4 vCPUs (Intel Xeon).", "Our DFT code, r²SCAN+SOC single point with density of states (5 atoms, 243 k-points, 1,944-point k-mesh for the density of states): 10 s on 16 vCPUs (AMD EPYC).", "Together these used 13 vCPU-minutes."]}}